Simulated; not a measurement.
{"material": "amorphous La₅₀Sr₅₀ oxide", "nominal_atomic_percent": {"La": 22.22, "O": 55.56, "Sr": 22.22}, "how_its_cells_were_made": "The learned potential PET-MAD-S 1.6 cooled 6 melts of about 99 atoms (starting temperature 3900 to 4300 K) at 85 to 280 K/ps, with its pressure corrected to DFT's, to 45% of their starting temperature, and then to 300 K in a few ps. VASP, in r²SCAN+rVV10 without spin, then relaxed each glass's atoms and volume at 0 K. Springs kept the hot anions from pairing. So fast a quench leaves more disorder than a real glass has, and the composition may really crystallise or unmix.", "cell": "Number 2 of 6. One cell's values scatter about the glass's.", "atoms_in_the_cell": {"La": 22, "O": 55, "Sr": 22}, "structure": {"method": "A learned potential's quench, last relaxed in r²SCAN+rVV10 by our DFT code.", "cubic_cell_side_angstrom": 12.288, "positions_angstrom": {"La": [[1.38, 0.4, 6.66], [0.93, 9.74, 4.14], [8.22, 4.31, 7.06], [7.89, 7.34, 4.4], [1.96, 3.51, 3.69], [4.97, 5.82, 6.93], [8.39, 3.79, 1.35], [5.5, 4.44, 3.61], [7.69, 1.57, 4.76], [2.0, 0.89, 1.09], [3.31, 4.7, 0.36], [3.39, 7.25, 3.71], [1.83, 4.63, 6.84], [5.46, 1.69, 1.06], [9.93, 10.7, 5.5], [0.01, 6.86, 1.66], [3.86, 11.93, 4.21], [4.91, 2.04, 6.83], [8.36, 9.98, 10.71], [11.21, 0.53, 2.96], [9.36, 0.65, 12.16], [11.88, 3.5, 0.58]], "O": [[7.47, 2.27, 12.19], [5.63, 6.99, 4.98], [6.89, 6.04, 8.19], [12.26, 5.61, 11.44], [9.87, 8.56, 9.53], [9.23, 3.17, 5.12], [2.57, 10.78, 5.95], [10.61, 11.53, 10.57], [6.77, 2.55, 2.82], [5.85, 0.03, 5.53], [4.87, 11.95, 1.97], [7.61, 7.73, 11.48], [9.46, 11.6, 7.49], [1.68, 7.64, 5.16], [7.55, 8.63, 2.58], [0.82, 6.19, 8.07], [6.79, 9.51, 8.98], [8.85, 12.15, 3.89], [6.16, 3.83, 5.77], [0.55, 2.2, 2.51], [3.79, 2.92, 2.21], [9.94, 2.23, 1.75], [1.75, 8.41, 2.21], [3.43, 5.04, 4.94], [1.97, 11.53, 2.84], [2.42, 11.45, 11.89], [12.02, 0.23, 0.67], [11.23, 10.5, 3.35], [11.8, 9.42, 6.32], [3.86, 3.91, 7.94], [7.84, 9.31, 5.74], [0.13, 4.43, 5.14], [10.87, 7.31, 3.49], [1.42, 4.95, 1.89], [11.76, 0.41, 5.35], [1.15, 12.01, 8.75], [4.18, 7.87, 7.71], [9.28, 6.22, 6.01], [1.51, 2.62, 11.69], [3.81, 6.5, 11.26], [10.03, 3.48, 8.09], [7.29, 1.96, 7.68], [4.53, 2.87, 11.56], [11.19, 8.38, 0.3], [1.31, 9.26, 9.77], [4.53, 5.91, 2.01], [4.31, 9.53, 3.73], [8.49, 10.99, 0.74], [4.46, 0.81, 8.78], [0.9, 2.77, 7.98], [2.98, 1.69, 5.37], [10.7, 2.48, 10.96], [7.51, 5.49, 2.81], [7.77, 0.07, 10.19], [10.31, 5.16, 1.3]], "Sr": [[6.48, 7.12, 1.17], [0.14, 0.89, 10.55], [1.62, 6.99, 10.28], [7.01, 11.64, 7.86], [6.36, 2.01, 10.04], [0.15, 10.26, 11.9], [10.26, 4.93, 3.82], [11.25, 2.63, 6.23], [11.66, 6.99, 5.88], [5.67, 7.47, 9.86], [9.47, 1.23, 8.88], [8.38, 7.98, 7.79], [1.93, 8.67, 7.33], [11.45, 10.19, 8.69], [9.79, 9.24, 1.97], [2.95, 2.5, 9.71], [3.07, 11.0, 9.66], [3.39, 10.03, 1.41], [11.78, 4.21, 9.45], [10.0, 6.87, 11.25], [5.32, 9.3, 5.99], [7.01, 10.89, 2.74]]}}, "density": {"method": "The volume that VASP's r²SCAN+rVV10 gave after the learned potential's quench.", "known_error": "It was 4% from the measured density (root mean square) in 45 oxide glasses and dense films.", "g_per_cm3": 5.25}, "thermal_conductivity": {"method": "Calculated by the harmonic theory of Allen and Feldman, in r²SCAN+rVV10 without spin, by our plane-wave PAW DFT code. That relaxed the cell's atoms again at its volume, to 0.003 eV/Å, and found its force constants by perturbation theory, at 500 eV and Γ. They were interpolated to 4×4×4 wavevectors, with the long-ranged forces of the Born charges. A mode's diffusivity sums its couplings to the others by the heat flux, and we gave that sum's delta function a Gaussian's standard deviation of 0.74 meV, which is four spacings of the lower half of the modes. The modes have Bose–Einstein statistics, and the structure is frozen at every temperature. Anharmonicity, the long free paths of sound waves, any electrons' heat and a film's interfaces are left out.", "known_error": "It usually reads low, and it failed its check on films. For about 55 bulk oxide glasses at room temperature, it gave a median 0.8 of the measured value, and 0.65 to 1.1 for eight in ten. About a quarter of those were measured as diffusivities, which we multiplied by our own heat capacities. For 19 oxide and nitride films the median was 0.8 too, but that range was 0.5 to 1.6, and it predicted the changes between one laboratory's films no better than assuming none. In–Zn and In–Ga–Zn oxides read 0.45 to 0.75, and no oxide of Hf or Zr could be checked. Other temperatures are nearly unchecked, and the cold values can be much lower still, as Si₃N₄'s was at 100 K.", "cautions": ["Some of these results are doubtful; see the notes after them."], "at_300_k_w_per_m_k": 0.695, "along_x_y_and_z_at_300_k_w_per_m_k": [0.722, 0.664, 0.699], "by_temperature_w_per_m_k": {"100 K": 0.448, "150 K": 0.563, "200 K": 0.629, "250 K": 0.67, "300 K": 0.695, "400 K": 0.723, "500 K": 0.737, "600 K": 0.746}, "notes_on_the_results": {"cautions": ["In this cell, some interpolated modes away from Γ are imaginary, and are left out."]}}, "dielectric_response": {"method": "Perturbation theory in r²SCAN+rVV10 by our DFT code, on a shifted 2×2×2 mesh, with the ions' part from the harmonic modes at Γ. One soft mode can dominate that part in a cell.", "known_error": "These weren't themselves checked against measurements. In 356 oxide cells both constants were a median 2% above those of a method in VASP, whose static constant erred by about 25% against measured oxides. That one was 1.6 to 1.8 times too high for five of nine films with much La or Zr, and only 0.4 to 0.6 of the four highest measured constants, those of Nb₂O₅, SrTa₂O₆, LaLuO₃ and a bismuth borate.", "electronic_dielectric_constant": 3.79, "static_dielectric_constant": 19.2, "mean_born_charges_e": {"La": 3.82, "O": -2.49, "Sr": 2.41}}, "notes_on_the_results": {"remarks": ["4 of the 6 melts showed Bragg peaks at first, and ended amorphous only when cooled again, faster."]}, "run_times": ["r²SCAN+rVV10 relaxation, perturbation theory with a field and Allen–Feldman sums in our DFT code (99 atoms): 745 s on 16 vCPUs (AMD EPYC)."]}